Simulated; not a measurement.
{"formula": "MgNiAl4O8", "space_group": "R3m", "property": "electronic permittivity and Born charges", "method": {"name": "HSE06 perturbation theory, with the ions held, on the structure from r²SCAN+U (U = 2.4 eV on Ni), in its magnetic order", "program": "dft", "known_error": "In our tests of HSE06 on 15 magnetic insulators, beside four in which it gave no value or didn't finish, the electronic permittivity was typically 6% from the measured one, and no crystal's mean error was much over 10%, except in two compounds of Eu, whose values were 20 and 51% too high."}, "notes": ["The indices and the reflectance, at normal incidence, hold well below the gap and above the vibrations, and the polarisability is by Clausius and Mossotti's relation. A single permittivity is a mean over directions, and the single index and the reflectance follow from the mean electronic permittivity. The principal indices are listed lowest first, and the birefringence is their spread.", "Tensors have x along a and y in the plane of a and b, and a Born tensor is that of the atom at its site's listed position, with a row for each direction of the field. An element's sites are numbered in the structure's order.", "The structure's stability wasn't tested in HSE06.", "The remaining notes are on the crystal's structure and ground state.", "In our tests on oxides of divalent Mn or Ni, the gap in r²SCAN with a U was mostly too narrow, by up to 1.8 eV.", "r²SCAN+U can choose the wrong magnetic order, or give one to a crystal that really has none."], "structure": {"cell": {"a": 5.691, "c": 14.063}, "sites": [["Mg", "3a", 0, 0, 0], ["Ni", "3a", 0, 0, 0.3759], ["Al", "3a", 0, 0, 0.7565], ["Al", "9b", 0.1624, 0.8376, 0.2114], ["O", "3a", 0, 0, 0.1376], ["O", "3a", 0, 0, 0.6229], ["O", "9b", 0.1612, 0.8388, 0.4693], ["O", "9b", 0.1797, 0.8203, 0.9494]], "relaxed_in": "r²SCAN+U (U = 2.4 eV on Ni)", "starting_structure": "a calculated one from the Alexandria database"}, "values": {"electronic_permittivity": 3.12, "refractive_index": 1.77, "principal_refractive_indices": [1.756, 1.756, 1.786], "birefringence": 0.03, "reflectance_below_the_gap": 0.077, "electronic_polarisability_Å3_per_formula_unit": 13.0, "electronic_permittivity_tensor": [[3.08, 0, 0], [0, 3.08, 0], [0, 0, 3.19]], "born_charges_e": [{"site": "Mg", "mean": 2.05, "tensor": [[2.07, 0, 0], [0, 2.07, 0], [0, 0, 2.01]]}, {"site": "Ni", "mean": 1.75, "tensor": [[1.57, 0, 0], [0, 1.57, 0], [0, 0, 2.11]]}, {"site": "Al1", "mean": 2.95, "tensor": [[2.96, 0, 0], [0, 2.96, 0], [0, 0, 2.93]]}, {"site": "Al2", "mean": 2.9, "tensor": [[3.09, -0.26, -0.19], [-0.26, 2.79, 0.11], [-0.22, 0.12, 2.82]]}, {"site": "O1", "mean": -1.91, "tensor": [[-1.89, 0, 0], [0, -1.89, 0], [0, 0, -1.96]]}, {"site": "O2", "mean": -2.02, "tensor": [[-1.86, 0, 0], [0, -1.86, 0], [0, 0, -2.33]]}, {"site": "O3", "mean": -1.98, "tensor": [[-2.11, 0.14, 0.12], [0.14, -1.95, -0.07], [0.05, -0.03, -1.88]]}, {"site": "O4", "mean": -1.86, "tensor": [[-1.87, 0.02, -0.03], [0.02, -1.85, 0.02], [-0.06, 0.03, -1.85]]}]}, "ground_state": {"method": "r²SCAN+U", "program": "dft", "energy_above_hull_meV_per_atom": 36, "magnetic_order": "antiferromagnetic"}, "run_times": {"this_property": ["HSE06 single point (28 atoms, 16 k-points, spin-polarised): 14 s on 16 vCPUs (AMD EPYC).", "HSE06 DFPT permittivity and Born charges with their ground state (28 atoms, 16 k-points, further k-points of its own for the field's response, spin-polarised): 2.1 min on 32 vCPUs (Intel Xeon).", "Together these used 70 vCPU-minutes."]}}